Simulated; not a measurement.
{"formula": "ZnInAlS4", "space_group": "I-4", "property": "Bader charges", "method": {"name": "r²SCAN, with Bader's analysis of the density", "program": "our DFT code", "known_error": "In our tests on over 100 crystals, our DFT code's and VASP's mean charges of an element differed by 0.01 e in the median, and by about 0.3 e at most, in perchlorates, where our DFT code's match a calculation with all the electrons."}, "notes": ["A Bader charge is not an oxidation state: in a salt it's usually smaller, and in an alloy it also counts how the atoms share the space.", "Our own script averages the atoms' charges, and gives any maximum of the density on a bond between two like atoms of a non-metal or metalloid to those atoms.", "The remaining notes are on the crystal's structure and ground state.", "The gap in r²SCAN is typically 20 to 30% too narrow, by our tests."], "values": {"mean_charges_e": {"Zn": 0.96, "In": 1.36, "Al": 2.34, "S": -1.16}, "mean_basin_volumes_Å3": {"Zn": 13.2, "In": 18.5, "Al": 5.3, "S": 30.0}}, "structure": {"cell": {"a": 5.389, "c": 10.817}, "sites": [["Zn", "2a", 0, 0, 0], ["In", "2c", 0, 0.5, 0.25], ["Al", "2d", 0, 0.5, 0.75], ["S", "8g", 0.2275, 0.2624, 0.6196]], "relaxed_in": "r²SCAN", "starting_structure": "a calculated one from the Alexandria database"}, "ground_state": {"method": "r²SCAN", "program": "our DFT code", "energy_above_hull_meV_per_atom": 9, "magnetic_order": "none"}, "run_times": {"this_property": ["Our DFT code, r²SCAN single point with Bader charges (7 atoms, 245 k-points): 10 s on 4 vCPUs (AMD EPYC)."]}}